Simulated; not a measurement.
{"formula": "Fe3NiAl4", "space_group": "P2/m", "property": "Bader charges", "method": {"name": "r²SCAN, with Bader's analysis of the density", "program": "our DFT code", "known_error": "In our tests on over 100 crystals, our DFT code's and VASP's mean charges of an element differed by 0.01 e in the median, and by about 0.3 e at most, in perchlorates, where our DFT code's match a calculation with all the electrons."}, "notes": ["Sites are numbered by element in the order of the structure's list, and are given only where an element's atoms differ by 0.05 e or more.", "A Bader charge is not an oxidation state: in a salt it's usually smaller, and in an alloy it also counts how the atoms share the space.", "Our own script averages the atoms' charges, and gives any maximum of the density on a bond between two like atoms of a non-metal or metalloid to those atoms.", "Electrons between the atoms, as in an electride, count as an atom's unless the density has a maximum there.", "The remaining notes are on the crystal's structure and ground state.", "r²SCAN puts the magnetic metals Cr, Fe and Co too low in energy beside many of their compounds, so one that has been made can seem unstable, most of all where that element is among its competing phases.", "r²SCAN can give a metal moments that are too large, or that the real one lacks, and can choose the wrong order."], "caution": "The crystal's structure or ground state is in some doubt; see the notes after the results.", "values": {"mean_charges_e": {"Fe": -1.52, "Ni": -1.84, "Al": 1.6}, "charges_of_unlike_sites_e": {"Fe1": -1.27, "Fe2": -1.65}, "mean_basin_volumes_Å3": {"Ni": 18.0, "Fe": 17.6, "Al": 6.9}}, "structure": {"cell": {"a": 4.071, "b": 2.973, "c": 8.141, "beta": 93.99}, "sites": [["Fe", "1a", 0, 0, 0], ["Fe", "2m", 0.4638, 0, 0.2447], ["Ni", "1c", 0, 0, 0.5], ["Al", "1e", 0.5, 0.5, 0], ["Al", "1h", 0.5, 0.5, 0.5], ["Al", "2n", 0.0289, 0.5, 0.7433]], "relaxed_in": "r²SCAN", "starting_structure": "a guess, made by putting other elements into a known structure and scaling its cell"}, "ground_state": {"method": "r²SCAN", "program": "our DFT code", "energy_above_hull_meV_per_atom": 37, "magnetic_order": "antiferromagnetic"}, "repeats": [{"of": "Bader's analysis", "report": ["The program critic2 divided VASP's r²SCAN density of our DFT code's structure among the atoms by Bader's method.", "Bader charges, in e, as each element's mean: Ni −1.81, Fe −1.50 and Al +1.58.", "Where an element's atoms differ, their charges by site are: Fe1 −1.26 and Fe2 −1.62."]}], "notes_on_the_results": {"notes": ["The remaining notes are on the crystal's structure and ground state.", "The crystal's relaxation began in space group Pmmm with 8 atoms in the primitive cell, and didn't keep that symmetry.", "Another structure of this formula, one from Alexandria in space group P4/mmm, lies 10 meV per atom below the crystal."]}, "run_times": {"this_property": ["Our DFT code, r²SCAN single point with Bader charges (16 atoms, 432 k-points, spin-polarised): 41 s on 16 vCPUs (AMD EPYC)."]}}